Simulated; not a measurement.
{"formula": "Bi2InS4I", "space_group": "C2/m", "property": "spin–orbit splittings at the band edges", "method": {"name": "r²SCAN with spin–orbit coupling", "program": "dft", "known_error": "In our tests on 11 semiconductors with no atom heavier than tellurium, r²SCAN's split-off energies were typically 5% under the measured ones (in Carrier and Wei, arXiv:cond-mat/0403409), while its gaps are usually too narrow, and its spin splittings have had only one test against measurement (Sakano et al., arXiv:1205.3005)."}, "notes": ["The bands, and so the gap, were made self-consistent with spin–orbit coupling, with no atom moved.", "The crystal has an inversion, which with time reversal keeps every level twofold, so no band's spins are split.", "Coordinates of k are in the reciprocal axes of the conventional cell.", "The remaining notes are on the crystal's structure and ground state.", "Without spin–orbit coupling, the gap in r²SCAN+rVV10 of a compound of Pb, Bi or Po can be far wider than the real one, as it is in PbTe and Bi₂Te₃.", "With spin–orbit coupling a gap in r²SCAN+rVV10 is usually too narrow, so it needn't be nearer the real one than the gap without."], "values": {"r²SCAN_gap_without_the_coupling_eV": 1.64, "r²SCAN_gap_with_the_coupling_eV": 1.26, "valence_top_at": "zone-boundary point k = (1, 0, 0)", "conduction_bottom_at": "near k = (0.33, 0, −0.58)", "valence_spin_splitting_meV": 0, "valence_spin_splitting_coefficient_α_eV_Å": 0, "conduction_spin_splitting_meV": 0, "conduction_spin_splitting_coefficient_α_eV_Å": 0}, "structure": {"cell": {"a": 12.6, "b": 3.937, "c": 9.457, "beta": 115.49}, "sites": [["Bi", "4i", 0.2117, 0, 0.764], ["In", "2a", 0, 0, 0], ["S", "4i", 0.1624, 0, 0.2837], ["S", "4i", 0.3806, 0, 0.0592], ["I", "2d", 0, 0.5, 0.5]], "relaxed_in": "r²SCAN+rVV10", "starting_structure": "a calculated one, made by putting other elements into a structure from the Materials Project or the Crystallography Open Database and relaxing it with the learned potential PET-OMat"}, "ground_state": {"method": "r²SCAN+rVV10", "program": "dft", "energy_above_hull_meV_per_atom": 13, "magnetic_order": "none"}, "notes_on_the_results": {"notes": ["Without the coupling, neither edge is a threefold level that lies clear of the other bands, so no split-off energy is given."]}, "run_times": {"this_property": ["r²SCAN single point, 2 runs (8 atoms): 11 s (48 k-points) and 14 s (200 k-points) on 4 vCPUs (AMD EPYC).", "r²SCAN single point with band energies, 3 runs (8 atoms, 48 k-points): from 8 s (bands at 11 k-points) to 27 s (bands at 107 k-points) on 4 vCPUs, summing to 52 s.", "r²SCAN+SOC single point with band energies (8 atoms, 48 k-points, with a search for the band edges over many further k-points): 16 s on 16 vCPUs (Intel Xeon).", "Together these used 9.4 vCPU-minutes."]}}